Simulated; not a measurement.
{"formula": "TiCoRhAl", "space_group": "F-43m", "property": "magnetic ground state among collinear orders", "method": {"name": "r²SCAN", "program": "dft", "known_error": "On metals of V to Ni other than oxides and halides in our tests, it told rightly whether a magnet has a net moment or is an antiferromagnet in 82 of 96, made strong magnets' net moments 14% too large on average, and gave moments to 13 of 22 that have no magnetic order. Its competing phases and elements may have used any of our builds. Put on one zero, their energies agreed within 0.13 meV per atom in nine of ten, but about one magnetic run in fifty ended in another state."}, "notes": ["The moments are spins alone, and a site's is that within a sphere whose radius is about 0.4 of its atom's shortest bond.", "Plain r²SCAN's moments in the antiferromagnetic metals that we tested were about right where the measured ones are large, but 1 to 2 μB too high where those are about 2 μB or less. Plain r²SCAN also gives moments, small or large, to many metals that have no magnetic order."], "caution": "Some of these results are doubtful; see the notes after them.", "values": {"magnetic_order": "antiferromagnetic", "kind_of_order_is_decided_in_this_method": true, "net_moment_μB_per_formula_unit": 0.0, "site_moments_μB": {"Co": [1.37, -1.37], "Rh": [0.1, -0.1]}, "list_of_orders": [{"order": "the ground state's order (spins opposed in 2/3 of the Co–Co pairs at 4.22 Å and none at 5.97 Å)", "energy_meV_per_magnetic_atom": -37}, {"order": "parallel spins", "energy_meV_per_magnetic_atom": 0}, {"order": "spins opposed in 2/3 of the Co–Co pairs at 4.22 Å and 1/3 at 5.97 Å", "energy_meV_per_magnetic_atom": 29}, {"order": "spins opposed in half of the Co–Co pairs at 4.22 Å and all at 5.97 Å", "energy_meV_per_magnetic_atom": 187}]}, "structure": {"cell": {"a": 5.971}, "sites": [["Ti", "4a", 0, 0, 0], ["Co", "4c", 0.25, 0.25, 0.25], ["Rh", "4d", 0.75, 0.75, 0.75], ["Al", "4b", 0.5, 0.5, 0.5]], "relaxed_in": "r²SCAN", "starting_structure": "a calculated one from the Open Quantum Materials Database"}, "ground_state": {"method": "r²SCAN", "program": "dft", "energy_above_hull_meV_per_atom": 0}, "notes_on_the_results": {"notes": ["By their coarse meshes of k-points, the list's energies can be several meV off.", "Spins are opposed in 2/3 of the Co–Co pairs at 4.22 Å and in none at 5.97 Å. The spins form alternating (100) layers, 3.0 Å apart.", "This is the lowest state found from five collinear starts. The list's distances and energies, per Co, are from rougher runs with fewer k-points, on the structure relaxed from parallel spins. With the full k-points, and relaxed only where that promised a gain, this state lies 35 meV per Co below parallel spins. Relaxing this order promised next to no gain, so its structure is the one to which the parallel start relaxed. The list leaves out the state without moments, which lies at +296."]}}